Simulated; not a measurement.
{"formula": "Na3Cd2SbS6", "space_group": "C2/m", "property": "effective masses", "method": {"name": "r²SCAN without spin–orbit coupling or phonons, as the bare bands' conductivity masses, averaged over each edge's carriers at 300 K", "program": "The DFT code and BoltzTraP2 26.3.1", "known_error": "In our tests against HSE06 with spin–orbit coupling, r²SCAN's mean masses were 8% off for the electrons of 12 semiconductors and 13% off for the holes of nine, which were mostly too light."}, "notes": ["A carrier's mass is the harmonic mean over directions.", "The distance to the next band is the least at one k-point, among the states within 0.1 eV of the edge.", "Coordinates of k are in the reciprocal axes of the conventional cell."], "caution": "Some of these results are doubtful; see the notes after them.", "structure": {"cell": {"a": 6.68, "b": 11.556, "c": 6.968, "beta": 108.84}, "sites": [["Na", "2a", 0, 0, 0], ["Na", "4g", 0, 0.3331, 0], ["Cd", "4h", 0, 0.1667, 0.5], ["Sb", "2d", 0, 0.5, 0.5], ["S", "4i", 0.2621, 0, 0.7174], ["S", "8j", 0.2292, 0.3439, 0.7219]], "relaxed_in": "r²SCAN", "starting_structure": "a calculated one from the Alexandria database"}, "values": {"electron_mass_mₑ": 0.97, "electron_masses_by_direction_mₑ": {"at 15° from [101]": 0.7, "at 12° from [10−1]": 1.1, "along b": 1.3}, "electron_density_of_states_mass_mₑ": 1.1, "effective_density_of_conduction_states_at_300_K_per_cm3": 2.8e+19, "conduction_bottom_at": "Γ", "distance_to_the_next_conduction_band_eV": 2.26, "hole_mass_mₑ": 1.5, "hole_masses_by_direction_mₑ": {"along b": 1.0, "at 5° from a": 1.4, "at 5° from the normal to the ab plane": 4.5}, "hole_density_of_states_mass_mₑ": 5.2, "effective_density_of_valence_states_at_300_K_per_cm3": 3e+20, "valence_top_at": "near k = (0.33, 0, −0.61)", "distance_to_the_next_valence_band_eV": 0.01}, "ground_state": {"method": "r²SCAN", "program": "dft", "energy_above_hull_meV_per_atom": 15, "magnetic_order": "none"}, "notes_on_the_results": {"notes": ["A check of the slopes at some points suggests that the interpolation makes the holes about 8% too heavy.", "The remaining notes are on the crystal's structure and ground state.", "Without spin–orbit coupling, a narrow gap in r²SCAN of a compound of Sb, Te, Hg or Tl can be too wide as well as too narrow."]}, "run_times": {"this_property": ["r²SCAN single point with band energies, 5 runs (12 atoms, 32 k-points): from 6 s (bands at 68 k-points) to 23 s (bands at 320 k-points) on 16 vCPUs (Intel Xeon), summing to 64 s.", "r²SCAN single point with band energies (12 atoms, 32 k-points, bands at 1 k-point): 7 s on 4 vCPUs (Intel Xeon).", "BoltzTraP2, band interpolation and Boltzmann transport (12 atoms, 4 bands, 589 irreducible k-points): 7 s on 4 vCPUs (Intel Xeon).", "Together these used 18 vCPU-minutes."]}}